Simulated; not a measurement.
{"formula": "MgCrO4", "space_group": "Cmcm", "property": "point defect", "of": {"defect": "P on Cr's site"}, "method": {"name": "HSE06 supercell at one k-point, with the atoms held where r²SCAN left them after a search in PBEsol, and corrected for its size", "program": "VASP 6.6.1, with our DFT code for the band gap and the permittivities, and pydefect 0.10.1 for the correction", "known_error": "Only two deep acceptors' levels were checked, which were 0.06 and 0.13 eV deeper than measured; it binds localised holes less deeply than our study in r²SCAN, by up to 2 eV in the widest gaps."}, "notes": ["Charges from +1 to −1 were calculated, in a supercell of 96 atoms whose images lie 11.0 Å apart. There, at one mean-value k-point, away from Γ, VASP relaxed seven defect structures with PBEsol, and then, with r²SCAN, the best at each charge that the defect held. A relaxation stops, often at its first step in the second functional, once it is predicted to gain under 4 meV more in the first or 8 meV in the second, and that gain is counted. One that runs out of steps may have up to 50 meV left. The size correction (after Kumagai and Oba) uses a static permittivity of 5.9 to 9.6 by axis.", "Only the nearest neighbours are listed, so longer bonds may be left out.", "In such a compound of Cr, HSE06's gap may be too wide as well as too narrow, and the levels' depths err with it.", "The remaining notes are on the crystal's structure and ground state.", "In a chromate or an alkali metal's vanadate, the gap in r²SCAN can be too wide, as four were by 15 to 23% in our tests."], "caution": "Some of these results are doubtful; see the notes after them.", "values": {"host_band_gap_eV": 3.78, "stable_charges": [0, -1], "further_charges_may_be_stable": true, "transition_levels": [{"charges": "0/-1", "above_valence_band_eV": 1.39, "below_conduction_band_eV": 2.39}]}, "structure": {"cell": {"a": 5.485, "b": 8.314, "c": 6.345}, "sites": [["Mg", "4a", 0, 0, 0], ["Cr", "4c", 0, 0.3587, 0.25], ["O", "8f", 0, 0.2467, 0.0438], ["O", "8g", 0.2479, 0.973, 0.25]], "relaxed_in": "r²SCAN", "starting_structure": "a calculated one from the Materials Project"}, "ground_state": {"method": "r²SCAN", "program": "our DFT code", "energy_above_hull_meV_per_atom": 0, "magnetic_order": "none"}, "notes_on_the_results": {"notes": ["VASP then ran HSE06 on two of the defect's structures and on the perfect cell, with the atoms held. Those are the states that were stable in r²SCAN or might become so, and the hybrid hasn't tested any other charge. The valence-band top is the perfect cell's highest level, moved by r²SCAN's step from its k-point to the true top, and the gap of 3.8 eV is HSE06's by our DFT code.", "As the Fermi level rises through the gap, the defect's charge goes from 0 to −1. (0/−1) lies 1.39 eV above the valence-band top and 2.39 eV below the conduction-band bottom. No positive state was found to be stable in the gap (but no starting structure put a second hole into the first one's distortion).", "Counting from the valence-band top, the study from r²SCAN's energies, in the same gap, has (0/−1) at 1.99 eV. That study's energy at a charge of 0 isn't plain r²SCAN's, whose self-interaction tends to spread a carrier. The trapped hole's energy is taken from its orbital, as calculated in the same structure without that carrier.", "At a charge of −1, it has 4 O at 1.52 to 1.58 Å, where Cr had 4 O at 1.61 to 1.68 Å. At a charge of 0, with one unpaired electron and 67% of the atoms' spin on one O, it has 4 O at 1.49 to 1.58 Å, where Cr had 4 O at 1.61 to 1.68 Å.", "At a charge of 0, HSE06 leaves a force of 1.7 eV/Å, net of any in the perfect cell, on an atom, so that state might gain up to some tenths of an eV by relaxing. With self-interaction taken out, the study in r²SCAN traps a hole 1.99 eV from the valence-band top, at a charge of 0. Methods can differ by half an eV or more on such a carrier, even on one structure."]}, "run_times": {"this_property": ["Our DFT code, r²SCAN single point (12 atoms, 60 k-points): 5 s on 4 vCPUs (AMD EPYC).", "Our DFT code, HSE06 single point with band energies (12 atoms, 84 k-points, bands at 1 k-point): 33 s on 16 vCPUs (AMD EPYC).", "Our DFT code, r²SCAN single point with band energies (12 atoms, 180 k-points, bands at 4 k-points): 7 s on 4 vCPUs (AMD EPYC).", "Our DFT code, r²SCAN DFPT Γ-point phonons, permittivity and Born charges with their ground state (12 atoms, 128 k-points, further k-points of its own for the field's response): 27 s on 16 vCPUs (AMD EPYC).", "pydefect, finite-size charge corrections, 13 runs: 2 to 3 s each on 4 vCPUs, summing to 30 s.", "Its runs, timed or not, include those on the perfect crystal, and the semilocal search for the defect's structures."]}}